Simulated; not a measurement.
{"formula": "La4NiIn", "space_group": "P2_1/m", "property": "magnetic ground state among collinear orders", "method": {"name": "r²SCAN", "program": "dft", "known_error": "On metals with no moment on V to Ni or in an f shell in our tests, it told rightly whether a magnet has a net moment or is an antiferromagnet in 4 of 7, gave moments to 7 of 18 that have no magnetic order, and made weak magnets' moments several times too large. Its competing phases and elements may have used any of our builds. Put on one zero, their energies agreed within 0.13 meV per atom in nine of ten, but about one magnetic run in fifty ended in another state."}, "notes": ["The moments are spins alone, and a site's is that within a sphere whose radius is about 0.4 of its atom's shortest bond.", "A label such as La1 counts that element's sites, in the structure's order.", "The polarisation is averaged over about 0.1 eV."], "caution": "Some of these results are doubtful; see the notes after them.", "structure": {"cell": {"a": 5.934, "b": 7.209, "c": 8.788, "beta": 102.66}, "sites": [["La", "2e", 0.1049, 0.25, 0.0379], ["La", "2e", 0.7884, 0.25, 0.6107], ["La", "4f", 0.3657, 0.5061, 0.7739], ["Ni", "2e", 0.6444, 0.25, 0.9492], ["In", "2e", 0.2254, 0.25, 0.4196]], "relaxed_in": "r²SCAN", "starting_structure": "a calculated one from the Alexandria database"}, "values": {"magnetic_order": "ferromagnetic", "kind_of_order_is_decided_in_this_method": false, "net_moment_μB_per_formula_unit": 0.76, "magnetisation_T": 0.049, "site_moments_μB": {"La1": 0.06, "La2": 0.11, "La3": 0.04, "In": -0.04}, "spin_polarisation_at_fermi_level_percent": 6, "list_of_orders": [{"order": "parallel spins", "energy_meV_per_magnetic_atom": 0}, {"order": "no moments", "energy_meV_per_magnetic_atom": 13.7}]}, "ground_state": {"method": "r²SCAN", "program": "dft", "energy_above_hull_meV_per_atom": 41}, "notes_on_the_results": {"notes": ["By their coarse meshes of k-points, the list's energies can be several meV off.", "The magnetic order is undecided, since a rougher run with opposed spins, which are slight within the atomic spheres, ended near or below parallel spins and wasn't followed up. The values are for the lowest of the other states. DFT often gives a metal weak moments that the real one lacks, so this one's may not be real.", "No state is clearly lower than this one, of those found from nine collinear starts. The list's distances and energies, per magnetic atom, are from rougher runs with fewer k-points, on the structure relaxed from parallel spins. With the two compared states relaxed and with the full k-points, the best other state lies 12.4 meV per magnetic atom higher. Most of the moment lies outside the spheres of the atoms that count as magnetic, so these energies aren't couplings between those atoms' spins. One rougher run, whose opposed spins are slight within the atomic spheres, ended 1.0 meV per magnetic atom below parallel spins, and isn't counted among the other states. So parallel spins may lead by less or not at all. The atoms that count as magnetic here are half of the La."]}}